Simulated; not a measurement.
{"formula": "BaMg(CO3)2", "space_group": "R-3m", "property": "spin–orbit splittings at the band edges", "method": {"name": "r²SCAN with spin–orbit coupling", "program": "dft", "known_error": "In our tests on 11 semiconductors with no atom heavier than tellurium, r²SCAN's split-off energies were typically 5% under the measured ones (in Carrier and Wei, arXiv:cond-mat/0403409), while its gaps are usually too narrow, and its spin splittings have had only one test against measurement (Sakano et al., arXiv:1205.3005)."}, "notes": ["The bands, and so the gap, were made self-consistent with spin–orbit coupling, with no atom moved.", "The crystal has an inversion, which with time reversal keeps every level twofold, so no band's spins are split.", "Coordinates of k are in the reciprocal axes of the conventional cell.", "The remaining notes are on the crystal's structure and ground state.", "The gap in r²SCAN is typically 20 to 30% too narrow, by our tests."], "values": {"r²SCAN_gap_without_the_coupling_eV": 4.74, "r²SCAN_gap_with_the_coupling_eV": 4.75, "valence_top_at": "Γ", "conduction_bottom_at": "zone-boundary point k = (0, 0, 1.5)", "valence_spin_splitting_meV": 0, "valence_spin_splitting_coefficient_α_eV_Å": 0, "conduction_spin_splitting_meV": 0, "conduction_spin_splitting_coefficient_α_eV_Å": 0}, "structure": {"cell": {"a": 5.035, "c": 16.57}, "sites": [["Ba", "3a", 0, 0, 0], ["Mg", "3b", 0, 0, 0.5], ["C", "6c", 0, 0, 0.2404], ["O", "18h", 0.147, 0.853, 0.2426]], "relaxed_in": "r²SCAN", "starting_structure": "a calculated one from the Materials Project"}, "ground_state": {"method": "r²SCAN", "program": "dft", "energy_above_hull_meV_per_atom": 2, "magnetic_order": "none"}, "notes_on_the_results": {"notes": ["Without the coupling, neither edge is a threefold level that lies clear of the other bands, so no split-off energy is given."]}, "run_times": {"this_property": ["r²SCAN+SOC single point with band energies (10 atoms, 108 k-points, with a search for the band edges): 16 s on 16 vCPUs (AMD EPYC)."]}}